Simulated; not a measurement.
{"material": "amorphous SiO₂/largely crystalline HfO₂ with an oxide layer of 50% Li and 50% Sr", "family": "dipole layers between amorphous silica and largely crystalline hafnia", "design": {"dopant": "Sr", "codopant": "Li", "share": 50}, "added_cations_1e14_per_cm2": {"Li": 3.63, "Sr": 3.63}, "method": "Learned potentials made this structure. NEP89 quenched the two films, and PET-MAD relaxed them, and then, with every mass set to 25 u, melted the middle of the stack at 5000 K, held it at 3200 K for 4.5 ps, cooled it to 1400 K in 9 ps and then to 100 K, and relaxed it. r²SCAN at 500 eV (PAW, Γ point, dipole correction) then relaxed it for up to 12 steps, towards 0.12 eV/Å. Atoms tagged 0 stayed where the potentials put them, and those tagged 2 moved as one body. The undoped stacks' and crystalline oxides' values were calculated beforehand in the DFT code, with the same PAW files. A threshold shift is the vacuum step of a blank, which is the same stack with a layer of HfO₂, less this stack's.", "check_against_measurements": "This method missed its check: for six elements, differences between mean shifts were 0.32 V off, where 0.25 was allowed and predicting no change gives 0.44. That supports a large change's direction, and not its size. The other quantities are unchecked. No measured shift was compared for Li. Measured with Sr alone, in other stacks: the most negative of five caps of unknown dose (Kirsch et al., Applied Physics Letters, 2008), whose shifts were 0.25 to 0.6 V in size (Sivasubramani et al., VLSI Symposium 2007).", "limits": "There is no silicon channel, gate metal or fixed charge, and the layer was put at the interface by hand. The potentials have no explicit long-range electrostatics. PET-MAD's energies favour large dipoles more than r²SCAN's do, so it probably exaggerates differences between layers. The slab's free faces can set its gap. The melt's height is fixed by an assumed volume for each oxide, which the added thickness mostly repeats.", "note": "This is one small glass. Its step scatters from glass to glass by 0.6 to 1.2 V, depending on the layer, so only the mean of many is a prediction. A state's shares are as the DFT code divides it among the atoms, and another division would give other shares.", "zero_of_the_shifts": "The blank only adds HfO₂ to HfO₂, which should shift nothing, yet its vacuum step lies 0.26 ± 0.05 V from that of the stack with no layer, for an unknown cause. So the zero of these shifts is unsure by about that much, and those from the blank were mostly more negative than the measured ones.", "threshold_shift_of_all_cells_V": {"mean": -0.884, "standard_error": 0.082, "cells": 128, "mean_from_the_stack_with_no_layer": -0.619}, "r2SCAN": {"vacuum_step_hafnia_less_silica_eV": -0.985, "slab_gap_eV": 4.098, "highest_filled_state_shares": {"O": 0.95, "Si": 0.03, "Hf": 0.0, "Sr": 0.02, "Li": 0.0}, "lowest_empty_state_shares": {"O": 0.39, "Si": 0.0, "Hf": 0.61, "Sr": 0.0, "Li": 0.0}, "threshold_shift_V": -1.014, "largest_force_left_eV_per_angstrom": 0.072, "dopants": {"Li": {"effective_coordination_number": 2.56, "oxygen_bond_angstrom": 1.948, "share_of_its_oxygens_on_Si": 0.3, "share_of_its_oxygens_on_Hf": 0.7}, "Sr": {"effective_coordination_number": 4.45, "oxygen_bond_angstrom": 2.495, "share_of_its_oxygens_on_Si": 0.62, "share_of_its_oxygens_on_Hf": 0.5}}, "Si_O_Si_bridges": 42, "oxygens_on_one_Si": 12, "O_O_bonds": 0}, "HSE06_on_that_structure": {"vacuum_step_hafnia_less_silica_eV": -1.073, "slab_gap_eV": 5.159}, "structure_from_the_learned_potentials": {"cell_angstrom": [10.5, 10.5, 28.0], "elements": "O O O O Si O O Si O O O Si O O Si O O Si O O O O O O O O O O Si O Si O Si O O Si O Si O O O O Si O Si O O Si O O Si Si Si O O Si O O O O O Si Si O Si Si O Si Si Si O O O O O O O O O O O Hf Hf O Hf Hf O O O O O O O O O O O O O Hf O Hf O Hf O O O Hf O O O O Hf O O O O O Hf O Hf O Hf Hf Hf Hf Hf Hf Hf Hf O O O Hf Hf O O Hf O O O Hf O Hf O Sr Li O Li Li O O O Sr Sr Sr O Li", "tags": "10111101010011110011001101001001100010001001010101010111000000010100100111211111222121211122212122222212121112221111221211211111212212222222111211111111111111", "positions_angstrom": [[1.193, 1.74, 9.914], [8.316, 8.392, 5.276], [6.046, 3.663, 10.833], [2.143, 0.204, 11.891], [2.45, 1.569, 11.035], [10.035, 4.757, 14.464], [6.318, 6.711, 5.098], [0.576, 5.263, 15.633], [1.421, 1.264, 5.352], [6.038, 0.29, 10.434], [6.534, 1.057, 5.777], [5.37, 5.598, 5.79], [4.005, 9.313, 9.883], [4.448, 5.386, 9.51], [8.722, 9.311, 11.256], [5.715, 9.074, 12.627], [9.181, 1.003, 5.418], [1.27, 0.757, 8.649], [8.218, 9.117, 9.747], [8.855, 5.464, 12.317], [0.269, 9.429, 5.552], [5.67, 9.144, 5.584], [8.489, 7.852, 11.892], [2.906, 7.382, 8.719], [2.613, 5.385, 7.393], [6.76, 6.226, 10.667], [7.86, 4.992, 7.954], [8.038, 2.604, 7.134], [5.499, 5.154, 10.777], [3.978, 0.631, 5.553], [2.709, 4.539, 6.008], [9.228, 6.296, 9.808], [2.567, 8.631, 9.64], [3.137, 3.019, 6.306], [5.168, 0.045, 7.85], [8.206, 8.943, 8.177], [1.452, 9.702, 9.152], [0.126, 0.5, 5.935], [1.202, 4.577, 5.416], [2.591, 0.856, 7.722], [2.342, 2.805, 11.997], [9.595, 8.329, 7.598], [6.825, 8.054, 5.859], [4.677, 5.517, 12.113], [2.78, 1.459, 6.221], [3.752, 1.365, 10.059], [8.992, 4.563, 5.614], [8.287, 6.42, 11.125], [10.44, 6.802, 5.624], [7.909, 10.387, 12.134], [10.389, 5.257, 6.097], [1.184, 9.395, 11.999], [3.793, 6.082, 8.233], [10.266, 9.754, 11.334], [9.332, 3.686, 9.76], [6.221, 0.01, 12.077], [3.939, 5.173, 5.121], [8.042, 10.459, 7.611], [7.034, 8.044, 7.488], [0.086, 0.824, 7.548], [4.993, 6.322, 7.19], [9.786, 8.22, 5.983], [7.77, 4.099, 6.604], [5.803, 1.16, 13.059], [9.235, 4.966, 8.823], [4.756, 0.186, 9.461], [6.305, 4.276, 5.946], [5.329, 0.082, 6.227], [8.818, 5.754, 13.922], [7.97, 1.132, 6.499], [10.423, 5.112, 7.731], [1.986, 8.212, 11.14], [1.712, 4.128, 15.664], [10.149, 1.867, 17.053], [5.785, 7.068, 22.848], [7.039, 9.894, 17.747], [5.048, 3.543, 19.194], [7.118, 5.006, 17.413], [4.762, 0.03, 19.228], [9.932, 3.592, 19.263], [8.548, 1.817, 21.086], [1.828, 8.814, 22.474], [4.414, 0.065, 21.375], [9.817, 0.204, 19.148], [9.661, 3.567, 21.375], [5.702, 5.462, 18.816], [5.826, 5.312, 20.892], [4.33, 5.462, 17.265], [9.522, 8.517, 17.114], [9.758, 6.723, 19.21], [8.227, 7.063, 22.9], [2.975, 0.065, 22.899], [3.299, 5.315, 21.087], [1.94, 9.101, 16.311], [0.534, 7.067, 22.846], [1.069, 8.957, 13.526], [5.785, 3.564, 22.85], [0.577, 8.813, 20.889], [2.975, 3.564, 22.902], [1.827, 5.314, 22.474], [8.226, 0.064, 22.898], [7.08, 8.814, 22.476], [4.306, 8.826, 17.243], [1.828, 1.813, 22.474], [9.22, 7.236, 14.539], [0.576, 5.315, 20.888], [1.951, 0.367, 18.648], [5.756, 8.725, 18.732], [7.089, 7.136, 18.991], [3.298, 1.816, 21.086], [8.55, 8.814, 21.085], [8.547, 5.316, 21.084], [0.153, 8.607, 15.349], [6.848, 7.344, 16.317], [2.497, 1.567, 16.0], [7.347, 5.328, 14.408], [8.226, 3.566, 22.902], [5.826, 1.807, 20.892], [0.688, 5.316, 18.821], [0.575, 1.806, 20.89], [3.075, 7.284, 16.658], [4.735, 3.884, 15.291], [7.078, 1.813, 22.476], [5.889, 1.727, 18.748], [3.209, 0.109, 17.241], [8.437, 6.832, 17.558], [3.379, 3.354, 16.653], [5.808, 5.629, 15.667], [4.413, 3.566, 21.378], [8.856, 0.231, 17.405], [2.975, 7.064, 22.9], [5.826, 8.813, 20.892], [4.57, 1.724, 17.258], [9.664, 0.066, 21.373], [7.078, 5.315, 22.476], [3.298, 8.815, 21.085], [0.535, 3.567, 22.844], [4.413, 7.067, 21.376], [5.786, 0.066, 22.848], [0.534, 0.065, 22.846], [1.977, 6.624, 18.157], [0.684, 1.977, 18.754], [4.331, 6.892, 15.064], [9.664, 7.066, 21.373], [9.494, 10.32, 15.342], [7.217, 9.007, 14.592], [0.371, 3.346, 10.65], [1.3, 6.717, 15.442], [7.594, 3.001, 10.16], [8.647, 3.457, 17.727], [10.1, 5.36, 16.977], [1.966, 3.544, 18.327], [7.631, 1.887, 17.904], [3.912, 7.577, 12.769], [0.515, 1.943, 14.788], [4.689, 3.189, 12.918], [4.573, 7.087, 19.296], [0.721, 9.204, 19.042]]}, "structure_after_r2SCAN": {"cell_angstrom": [10.5, 10.5, 28.0], "elements": "O O O O Si O O Si O O O Si O O Si O O Si O O O O O O O O O O Si O Si O Si O O Si O Si O O O O Si O Si O O Si O O Si Si Si O O Si O O O O O Si Si O Si Si O Si Si Si O O O O O O O O O O O Hf Hf O Hf Hf O O O O O O O O O O O O O Hf O Hf O Hf O O O Hf O O O O Hf O O O O O Hf O Hf O Hf Hf Hf Hf Hf Hf Hf Hf O O O Hf Hf O O Hf O O O Hf O Hf O Sr Li O Li Li O O O Sr Sr Sr O Li", "tags": "10111101010011110011001101001001100010001001010101010111000000010100100111211111222121211122212122222212121112221111221211211111212212222222111211111111111111", "positions_angstrom": [[1.193, 1.724, 9.923], [8.316, 8.392, 5.276], [6.033, 3.591, 10.72], [2.133, 0.138, 11.88], [2.446, 1.511, 11.04], [10.375, 4.457, 14.287], [6.318, 6.711, 5.098], [0.915, 4.911, 15.484], [1.421, 1.264, 5.352], [6.052, 0.168, 10.428], [6.534, 1.057, 5.777], [5.37, 5.598, 5.79], [3.995, 9.282, 9.847], [4.462, 5.416, 9.513], [8.734, 9.224, 11.277], [5.753, 8.928, 12.63], [9.181, 1.003, 5.418], [1.27, 0.757, 8.649], [8.259, 9.07, 9.756], [9.082, 5.352, 12.222], [0.269, 9.429, 5.552], [5.67, 9.144, 5.584], [8.501, 7.764, 11.934], [2.896, 7.387, 8.648], [2.613, 5.385, 7.393], [6.841, 6.111, 10.714], [7.86, 4.992, 7.954], [8.038, 2.604, 7.134], [5.53, 5.098, 10.748], [3.978, 0.631, 5.553], [2.709, 4.539, 6.008], [9.26, 6.306, 9.782], [2.561, 8.611, 9.593], [3.137, 3.019, 6.306], [5.168, 0.045, 7.85], [8.206, 8.943, 8.177], [1.443, 9.7, 9.149], [0.126, 0.5, 5.935], [1.202, 4.577, 5.416], [2.591, 0.856, 7.722], [2.317, 2.723, 12.031], [9.595, 8.329, 7.598], [6.825, 8.054, 5.859], [4.713, 5.429, 12.089], [2.78, 1.459, 6.221], [3.765, 1.322, 10.085], [8.992, 4.563, 5.614], [8.37, 6.336, 11.135], [10.44, 6.802, 5.624], [7.905, 10.292, 12.142], [10.389, 5.257, 6.097], [1.24, 9.283, 11.979], [3.793, 6.082, 8.233], [10.281, 9.645, 11.412], [9.336, 3.681, 9.753], [6.213, -0.123, 12.079], [3.939, 5.173, 5.121], [8.042, 10.459, 7.611], [7.034, 8.044, 7.488], [0.086, 0.824, 7.548], [4.993, 6.322, 7.19], [9.786, 8.22, 5.983], [7.77, 4.099, 6.604], [5.722, 1.042, 12.994], [9.235, 4.966, 8.823], [4.768, 0.146, 9.464], [6.305, 4.276, 5.946], [5.329, 0.082, 6.227], [9.118, 5.444, 13.845], [7.97, 1.132, 6.499], [10.423, 5.112, 7.731], [2.007, 8.131, 11.074], [2.044, 3.768, 15.514], [10.474, 1.48, 16.94], [6.148, 6.68, 22.742], [7.36, 9.489, 17.578], [5.374, 3.168, 19.089], [7.471, 4.626, 17.319], [5.125, -0.352, 19.131], [10.265, 3.2, 19.153], [8.911, 1.429, 20.98], [2.191, 8.426, 22.368], [4.777, -0.323, 21.269], [10.152, -0.178, 19.043], [10.025, 3.179, 21.269], [6.046, 5.085, 18.713], [6.189, 4.924, 20.786], [4.679, 5.108, 17.166], [9.889, 8.139, 17.07], [10.096, 6.316, 19.097], [8.59, 6.675, 22.794], [3.338, -0.323, 22.793], [3.662, 4.927, 20.981], [2.266, 8.73, 16.192], [0.898, 6.679, 22.74], [1.276, 8.771, 13.484], [6.148, 3.176, 22.744], [0.94, 8.425, 20.783], [3.339, 3.176, 22.796], [2.19, 4.926, 22.368], [8.59, -0.324, 22.792], [7.443, 8.426, 22.37], [4.631, 8.462, 17.133], [2.191, 1.425, 22.368], [9.504, 6.907, 14.493], [0.939, 4.927, 20.782], [2.298, -0.004, 18.517], [6.093, 8.35, 18.616], [7.432, 6.765, 18.885], [3.662, 1.428, 20.98], [8.913, 8.426, 20.979], [8.91, 4.928, 20.978], [0.438, 8.252, 15.304], [7.17, 6.964, 16.224], [2.815, 1.205, 15.853], [7.676, 4.938, 14.325], [8.589, 3.178, 22.796], [6.189, 1.419, 20.786], [1.02, 4.907, 18.706], [0.938, 1.418, 20.784], [3.412, 6.913, 16.565], [5.034, 3.54, 15.187], [7.441, 1.425, 22.37], [6.196, 1.354, 18.644], [3.521, -0.262, 17.089], [8.774, 6.441, 17.468], [3.692, 2.97, 16.543], [6.126, 5.264, 15.576], [4.776, 3.178, 21.272], [9.162, -0.139, 17.306], [3.339, 6.676, 22.794], [6.19, 8.425, 20.786], [4.876, 1.356, 17.155], [10.027, -0.322, 21.267], [7.442, 4.927, 22.37], [3.662, 8.427, 20.979], [0.898, 3.179, 22.738], [4.777, 6.679, 21.269], [6.149, -0.322, 22.742], [0.898, -0.323, 22.74], [2.306, 6.208, 18.031], [1.004, 1.581, 18.642], [4.66, 6.547, 14.973], [10.027, 6.678, 21.267], [9.743, 9.936, 15.27], [7.452, 8.629, 14.493], [0.381, 3.354, 10.688], [1.635, 6.37, 15.299], [7.604, 2.964, 10.082], [8.977, 3.06, 17.602], [10.45, 4.973, 16.835], [2.293, 3.152, 18.201], [7.948, 1.499, 17.824], [3.915, 7.449, 12.836], [0.824, 1.587, 14.657], [4.69, 3.084, 12.815], [4.918, 6.715, 19.184], [0.993, 8.792, 18.907]]}, "run_times": ["melt and quench of 2 cells with the learned potential PET-MAD, 64 runs (158 atoms): 2,682 to 5,552 s each on 4 vCPUs (AMD EPYC, Intel Xeon).", "r²SCAN relaxation, 128 runs (158 atoms): 75 to 1,528 s each on 16 vCPUs (AMD EPYC, Intel Xeon).", "HSE06 single point, 4 runs (158 atoms): 374 to 922 s each on 16 vCPUs (AMD EPYC, Intel Xeon)."]}